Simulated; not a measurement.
{"formula": "VMnP", "space_group": "P-62m", "property": "a calculation that gave no result", "of": {"calculation": "magnetocrystalline anisotropy", "settings": {"functional": "r2SCAN", "self-consistent": false}}, "method": {"name": "magnetocrystalline anisotropy, for the crystal as relaxed in r²SCAN", "program": "dft"}, "notes": ["The remaining notes are on the crystal's structure and ground state.", "r²SCAN can give a metal moments that are too large, or that the real one lacks, and can choose the wrong order."], "caution": "The crystal's structure or ground state is in some doubt; see the notes after the results.", "structure": {"cell": {"a": 6.128, "c": 3.336}, "sites": [["V", "3f", 0.4081, 0, 0], ["Mn", "3g", 0.7447, 0, 0.5], ["P", "1a", 0, 0, 0], ["P", "2d", "1/3", "2/3", 0.5]], "relaxed_in": "r²SCAN", "starting_structure": "a calculated one from the Open Quantum Materials Database"}, "ground_state": {"method": "r²SCAN", "program": "dft", "energy_above_hull_meV_per_atom": 10, "magnetic_order": "ferrimagnetic"}, "notes_on_the_results": {"notes": ["The anisotropy is not settled, since the spins' response to spin–orbit coupling comes out unstable. An unstable response may be the method's fault, or the calculated collinear order may be no minimum.", "The remaining notes are on the crystal's structure and ground state.", "The crystal lies 10 meV per atom above another structure of this formula, one built by analogy with a form of VFeP, in space group Pnma.", "A non-collinear magnetic order, of which none was calculated, is likely to be lower.", "In its magnetic order, a distortion shifts atoms by up to 0.04 Å, which is averaged out in the structure that is given."]}, "run_times": {"this_calculation": ["r²SCAN single point with force-theorem magnetic anisotropy, stopped by an error, 3 runs (9 atoms, 396 k-points, spin-polarised): 44 s to 1.7 min each on 16 vCPUs (AMD EPYC), summing to 3.5 min."]}}